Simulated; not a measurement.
{"formula": "Cr3V(PO4)6", "space_group": "P1", "property": "Bader charges", "method": {"name": "r²SCAN+U (U = 1 eV on Cr and 1 eV on V), with Bader's analysis of the density", "program": "our DFT code", "known_error": "In our tests on over 100 crystals, our DFT code's and VASP's mean charges of an element differed by 0.01 e in the median, and by about 0.3 e at most, in perchlorates, where our DFT code's match a calculation with all the electrons."}, "notes": ["Sites are numbered by element in the order of the structure's list, and are given only where an element's atoms differ by 0.05 e or more.", "A Bader charge is not an oxidation state: in a salt it's usually smaller, and in an alloy it also counts how the atoms share the space.", "Our own script averages the atoms' charges, and gives any maximum of the density on a bond between two like atoms of a non-metal or metalloid to those atoms.", "The remaining notes are on the crystal's structure and ground state.", "r²SCAN+U can choose the wrong magnetic order, or give one to a crystal that really has none.", "With a U, an order of the d orbitals can distort a crystal far more than it really does."], "caution": "The crystal's structure or ground state is in some doubt; see the notes after the results.", "structure": {"cell": {"a": 8.207, "b": 8.228, "c": 8.561, "alpha": 61.3, "beta": 89.78, "gamma": 60.1}, "sites": [["Cr", "1a", 0, 0, 0], ["Cr", "1a", 0.2204, 0.5629, 0.6509], ["Cr", "1a", 0.717, 0.5733, 0.1379], ["V", "1a", 0.4931, 0.0106, 0.4843], ["P", "1a", 0.1074, 0.5078, 0.3139], ["P", "1a", 0.328, 0.7803, 0.8225], ["P", "1a", 0.3857, 0.7873, 0.3171], ["P", "1a", 0.6048, 0.0683, 0.8219], ["P", "1a", 0.8279, 0.0641, 0.3177], ["P", "1a", 0.8888, 0.5069, 0.8222], ["O", "1a", 0.09, 0.4586, 0.7913], ["O", "1a", 0.1205, 0.6832, 0.1479], ["O", "1a", 0.1675, 0.483, 0.4955], ["O", "1a", 0.1765, 0.9514, 0.8623], ["O", "1a", 0.1881, 0.9675, 0.1628], ["O", "1a", 0.2576, 0.6475, 0.8074], ["O", "1a", 0.2588, 0.2816, 0.3364], ["O", "1a", 0.3527, 0.9137, 0.6347], ["O", "1a", 0.3547, 0.6605, 0.5054], ["O", "1a", 0.4541, 0.287, 0.8086], ["O", "1a", 0.4604, 0.9155, 0.3409], ["O", "1a", 0.5279, 0.6113, 0.9755], ["O", "1a", 0.5399, 0.6128, 0.2867], ["O", "1a", 0.5439, 0.0897, 0.6403], ["O", "1a", 0.5941, 0.8868, 0.9871], ["O", "1a", 0.6234, 0.1157, 0.34], ["O", "1a", 0.7262, 0.7222, 0.6412], ["O", "1a", 0.8069, 0.0298, 0.8454], ["O", "1a", 0.8366, 0.2613, 0.2746], ["O", "1a", 0.8431, 0.024, 0.1593], ["O", "1a", 0.875, 0.3159, 0.8546], ["O", "1a", 0.8851, 0.5372, 0.9836], ["O", "1a", 0.9021, 0.5493, 0.2887], ["O", "1a", 0.9845, 0.8568, 0.5025]], "relaxed_in": "r²SCAN+U (U = 1 eV on Cr and 1 eV on V)", "starting_structure": "a calculated one from the Materials Project"}, "values": {"mean_charges_e": {"Cr": 2.25, "V": 2.51, "P": 3.91, "O": -1.36}, "charges_of_unlike_sites_e": {"Cr1": 2.23, "Cr2": 2.3, "Cr3": 2.23, "O1": -1.26, "O2": -1.41, "O3": -1.4, "O4": -1.36, "O5": -1.4, "O6": -1.36, "O7": -1.31, "O8": -1.37, "O9": -1.31, "O10": -1.3, "O11": -1.32, "O12": -1.39, "O13": -1.42, "O14": -1.37, "O15": -1.38, "O16": -1.31, "O17": -1.38, "O18": -1.38, "O19": -1.38, "O20": -1.38, "O21": -1.39, "O22": -1.41, "O23": -1.35, "O24": -1.39}, "mean_basin_volumes_Å3": {"Cr": 6.5, "V": 6.0, "P": 2.8, "O": 15.1}}, "ground_state": {"method": "r²SCAN+U", "program": "our DFT code", "energy_above_hull_meV_per_atom": 61, "magnetic_order": "ferromagnetic"}, "notes_on_the_results": {"notes": ["The basins leave out 3% of the cell, where the density is under 0.001 electrons per bohr³.", "The remaining notes are on the crystal's structure and ground state.", "The crystal's relaxation began in space group R3 with 34 atoms in the primitive cell, and didn't keep that symmetry.", "In our tests on oxides of tetravalent or pentavalent Cr, so narrow a gap in r²SCAN with a U was typically a quarter of HSE06's. So it may be several times too narrow, though the only one that we could set against measurement was too wide."]}, "run_times": {"this_property": ["Our DFT code, r²SCAN+U single point with Bader charges (34 atoms, 120 k-points, spin-polarised): 4.2 min on 16 vCPUs (AMD EPYC)."]}}